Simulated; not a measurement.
{"formula": "LaScAl6", "space_group": "P-6m2", "property": "Bader charges", "method": {"name": "r²SCAN, with Bader's analysis of the density", "program": "our DFT code", "known_error": "In our tests on over 100 crystals, our DFT code's and VASP's mean charges of an element differed by 0.01 e in the median, and by about 0.3 e at most, in perchlorates, where our DFT code's match a calculation with all the electrons."}, "notes": ["Sites are numbered by element in the order of the structure's list, and are given only where an element's atoms differ by 0.05 e or more.", "A Bader charge is not an oxidation state: in a salt it's usually smaller, and in an alloy it also counts how the atoms share the space.", "Our own script averages the atoms' charges, and gives any maximum of the density on a bond between two like atoms of a non-metal or metalloid to those atoms.", "Electrons between the atoms, as in an electride, count as an atom's unless the density has a maximum there."], "structure": {"cell": {"a": 6.34, "c": 4.574}, "sites": [["La", "1a", 0, 0, 0], ["Sc", "1d", "1/3", "2/3", 0.5], ["Al", "3j", 0.5167, 0.4833, 0], ["Al", "3k", 0.8075, 0.1925, 0.5]], "relaxed_in": "r²SCAN", "starting_structure": "a calculated one from the Open Quantum Materials Database"}, "values": {"mean_charges_e": {"La": 1.01, "Sc": 1.43, "Al": -0.41}, "charges_of_unlike_sites_e": {"Al1": -0.43, "Al2": -0.38}, "mean_basin_volumes_Å3": {"La": 22.6, "Sc": 13.2, "Al": 20.6}}, "ground_state": {"method": "r²SCAN", "program": "our DFT code", "energy_above_hull_meV_per_atom": 99, "magnetic_order": "none"}, "run_times": {"this_property": ["Our DFT code, r²SCAN single point with Bader charges (8 atoms, 704 k-points): 17 s on 4 vCPUs (AMD EPYC)."]}}